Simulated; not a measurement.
{"formula": "Hf5FeCo4", "space_group": "P4/mmm", "property": "plasma frequency and Fermi velocity", "method": {"name": "r²SCAN", "program": "The DFT code and BoltzTraP2 26.3.1", "known_error": "In our tests on 28 metals, its plasma frequencies missed the measured ones by 13% in the median and were mostly too high, most of all in the magnets Fe and FeSn, at 1.7 and 2.6 times the measured."}, "notes": ["BoltzTraP2 interpolated the bands from 2079 irreducible k-points. The sums over the Fermi surface are at 300 K, without spin–orbit coupling. The plasma frequency is Drude's, unscreened. All electrons are taken to have one mean free path λ, which isn't calculated. Correlations that make electrons heavier are left out.", "These are the figures of the magnetic order that is given, and can change much with that order.", "The remaining notes are on the crystal's structure and ground state.", "r²SCAN puts the magnetic metals Cr, Fe and Co too low in energy beside many of their compounds, so one that has been made can seem unstable, most of all where that element is among its competing phases.", "r²SCAN can give a metal moments that are too large, or that the real one lacks, and can choose the wrong order."], "values": {"plasma_frequency_eV": 4.17, "rms_fermi_velocity_1e5_m_per_s": 5.04, "resistivity_times_mean_free_path_1e-16_ohm_m2": 14.8, "lowest_plasma_frequency_eV": 3.97, "highest_plasma_frequency_eV": 4.27, "resistivity_times_mean_free_path_along_best_axis_1e-16_ohm_m2": 14.0, "resistivity_times_mean_free_path_along_worst_axis_1e-16_ohm_m2": 16.9, "spin_polarisation_of_current_percent": 60}, "structure": {"cell": {"a": 3.164, "c": 15.829}, "sites": [["Hf", "1a", 0, 0, 0], ["Hf", "2g", 0, 0, 0.2007], ["Hf", "2g", 0, 0, 0.402], ["Fe", "1d", 0.5, 0.5, 0.5], ["Co", "2h", 0.5, 0.5, 0.0997], ["Co", "2h", 0.5, 0.5, 0.2991]], "relaxed_in": "r²SCAN", "starting_structure": "a calculated one from the Alexandria database"}, "ground_state": {"method": "r²SCAN", "program": "dft", "energy_above_hull_meV_per_atom": 11, "magnetic_order": "ferromagnetic"}, "notes_on_the_results": {"notes": ["The plasma frequency is 4.27 eV in the ab plane and 3.97 along c, with a root mean square of 4.17.", "The resistivity times λ is 14.0 × 10⁻¹⁶ Ω m² in the ab plane and 16.9 along c, with a harmonic mean of 14.8.", "The mean plasma frequency is 3.73 eV for the majority spin and 1.87 eV for the minority spin, which add in squares. In these sums the two spins have 0.33 and 0.08 states per eV and atom, with root-mean-square velocities of 5.02 and 5.13 × 10⁵ m/s. With one relaxation time, the current's spin polarisation is 60%, in favour of the majority spin."]}, "run_times": {"this_property": ["r²SCAN single point with band energies, 13 runs (10 atoms, 576 k-points, spin-polarised): from 16 s (bands at 63 k-points) to 93 s (bands at 320 k-points) on 16 vCPUs, summing to 10 min.", "BoltzTraP2, band interpolation and Boltzmann transport, 5 runs (10 atoms): from 8 s (14 bands, 63 irreducible k-points) to 35 s (16 bands, 2,079 irreducible k-points) on 4 vCPUs (Intel Xeon), summing to 71 s.", "Together these used 2.9 vCPU-hours."]}}